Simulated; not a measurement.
{"formula": "Li3Tl3CrBr8", "space_group": "C2/m", "property": "effective masses", "method": {"name": "r²SCAN+U+rVV10 without spin–orbit coupling or phonons, as the bare bands' conductivity masses, averaged over each edge's carriers at 300 K", "program": "The DFT code and BoltzTraP2 26.3.1"}, "notes": ["A carrier's mass is the harmonic mean over directions.", "The distance to the next band is the least at one k-point, among the states within 0.1 eV of the edge.", "A density-of-states mass is that of one band with both spins which would hold as many carriers.", "Spin–orbit coupling on its heavy atoms can change the masses markedly.", "The moments are held in their order, which a real crystal may have lost at 300 K. Another order, even of nearly the same energy, can halve or double a heavy mass.", "These masses can depend strongly on the U, and with the same U two codes differed by a quarter in one of our tests. Real carriers in such a crystal may hop as small polarons, which are left out.", "Coordinates of k are in the reciprocal axes of the conventional cell.", "The remaining notes are on the crystal's structure and ground state.", "In our tests on five chlorides and bromides, the gap in r²SCAN with a U was up to 1.5 eV too narrow.", "r²SCAN+U+rVV10 can choose the wrong magnetic order, or give one to a crystal that really has none.", "With a U, an order of the d orbitals can distort a crystal far more than it really does."], "caution": "Some of these results are doubtful; see the notes after them.", "values": {"electron_mass_mₑ": 2.6, "electron_masses_by_direction_mₑ": {"along b": 1.5, "along c": 2.3, "normal to the bc plane": 22}, "electron_density_of_states_mass_mₑ": 2.4, "effective_density_of_conduction_states_at_300_K_per_cm3": 9.5e+19, "conduction_bottom_at": "near k = (0, 0.5, 0.5)", "distance_to_the_next_conduction_band_of_its_spin_eV": 0.75, "distance_to_the_conduction_bottom_of_the_other_spin_eV": 0.18, "hole_mass_mₑ": 3.9, "hole_masses_by_direction_mₑ": {"along a": 1.8, "along b": 6.8, "normal to the ab plane": 17}, "hole_density_of_states_mass_mₑ": 2.6, "effective_density_of_valence_states_at_300_K_per_cm3": 1.1e+20, "valence_top_at": "Γ", "distance_to_the_next_valence_band_of_its_spin_eV": 0.79, "distance_to_the_valence_top_of_the_other_spin_eV": 0.87}, "structure": {"cell": {"a": 14.031, "b": 7.847, "c": 8.962, "beta": 121.69}, "sites": [["Li", "2a", 0, 0, 0], ["Li", "4e", 0.25, 0.25, 0], ["Tl", "2d", 0, 0.5, 0.5], ["Tl", "4f", 0.25, 0.25, 0.5], ["Cr", "2b", 0, 0.5, 0], ["Br", "4i", 0.2324, 0, 0.1949], ["Br", "4i", 0.2503, 0, 0.7899], ["Br", "8j", 0.0156, 0.2626, 0.8134]], "relaxed_in": "r²SCAN+U+rVV10 (U = 1 eV on Cr)", "starting_structure": "a calculated one from the Alexandria database"}, "ground_state": {"method": "r²SCAN+U+rVV10", "program": "dft", "energy_above_hull_meV_per_atom": 49, "magnetic_order": "ferromagnetic", "kind_of_order_is_decided_in_this_method": false}, "notes_on_the_results": {"notes": ["HSE06 puts the conduction bottom at Γ, so the electrons' masses may differ from these.", "The gap of these bands, 1.20 eV, is well under HSE06's, 2.25, but HSE06 can overstate the gaps of such compounds, so either may be the nearer.", "The remaining notes are on the crystal's structure and ground state.", "The crystal's relaxation began in space group R-3m with 15 atoms in the primitive cell, and didn't keep that symmetry.", "The magnetic order is undecided, since the lowest states are too close to rank with confidence.", "The gap depends on the order: in r²SCAN+U+rVV10 and on the same k-points, another state, with opposed spins and no net moment, has a gap that is 0.09 eV wider."], "on_the_method": {"known_error": "We have no test on magnets or on bands as narrow as its holes', whose masses depend strongly on the functional and the U, and whose real carriers often hop as small polarons."}}, "run_times": {"this_property": ["r²SCAN+U+rVV10 single point with band energies, 6 runs (15 atoms, 128 k-points, spin-polarised): from 8 s (bands at 1 k-point) to 60 s (bands at 320 k-points) on 16 vCPUs, summing to 4.0 min.", "BoltzTraP2, band interpolation and Boltzmann transport (15 atoms, 4 bands, 437 irreducible k-points): 5 s on 4 vCPUs (AMD EPYC).", "Together these used 64 vCPU-minutes."]}}